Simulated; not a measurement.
{"material": "amorphous Zr₀.₈Ta₀.₂O₂.₁ on Si₃Ge", "family": "amorphous insulators on silicon, germanium and other cubic channels", "design": {"channel": "Si3Ge", "host": "Zr", "guest": "Ta", "share": 0.2, "nitrogen": 0}, "what": "one periodic stack of amorphous Zr₀.₈Ta₀.₂O₂.₁ and Si₃Ge(001), with two interfaces", "formula": "Ta8Zr32Ge24O100Si64", "method": "A stack is periodic, with two abrupt interfaces on Si₃Ge(001), and has no native oxide, interlayer, hydrogen or fixed charge. The insulator has just enough extra anions to take the electrons of the faces' cut bonds. The channel is an unstrained, ordered cell of eight atoms, and not a random alloy. The insulator was melted and quenched between the faces by the learned potential PET-MAD, with every mass set to 25 u, under restraints that keep the channel whole, its back bonds free of anions, the anions apart and the film unpolarised. Then r²SCAN relaxed it for up to about eight steps at one k-point, with the channel's inner planes held, and lined up the two sides by the potentials at their atoms. The insulator's edges are medians over 6 cells of the glass alone, which PET-MAD quenched and r²SCAN relaxed. They are from PBE0 with 1/ε∞ of exact exchange, in one snapshot of PET-MAD's zero-point and 300 K vibrations. The channel's edges are HSE06's at r²SCAN's lattice, with the valence edge raised as spin–orbit coupling raises r²SCAN's. The code is our DFT code, but for the channel's lattice and spin–orbit shift and the glass's ε∞, which are VASP's.", "check_against_measurements": {"summary": "This method failed its check, against internal photoemission from one group on 12 channels and photoemission from seven groups on silicon. Between channels, a change in the insulator's conduction edge over the channel's valence edge was 0.68 eV off (root mean square), where 0.5 was allowed and predicting no change gives 0.70. A change of insulator was 0.69 eV off for electrons, against 0.64, and 0.87 for holes, against 0.92. Without silica, both were about twice as far off as predicting no change. Against internal photoemission, the conduction edges of insulators other than silica lay 0.5 eV too low on silicon, on average, and 0.5 eV too high on germanium. Barriers for holes were 0.7 eV too high on average, and Al₂O₃'s and HfO₂'s on silicon 0.9 to 2.3 eV too high. Nine of the alloy channels weren't compared, SiGe among them. The channel's gap, which the barrier for electrons subtracts, is unchecked, as are the density, the permittivity and the bonds.", "properties": {}}, "caveats": ["The potential feels no long-range field, and it sets where the ions near the interface end up, and so the interface's dipole. Melting eight pairs again in r²SCAN moved their mean barriers by up to 0.7 eV, and the standard errors leave that out.", "A stack has a gap if r²SCAN gives it over 0.3 eV at its one k-point. The others are averaged in, and the mean is unsound if they are the majority.", "By our own rule, a cell is partly crystallised if its cations' strongest Bragg peak is over half a perfect crystal's. Glassy ones have 0.15 to 0.4 of it, and some lie between.", "The hybrid's gaps of these glasses can miss those of real films by about 2 eV either way. Silica's is 9.9 eV against a measured 8.9 (Afanas'ev and Stesmans, 2000)."], "against_photoemission": "This very pair wasn't compared. In the check's ZrO₂ on Si, the insulator's conduction edge over the channel's valence edge is 0.57 eV below the median of 3 series of measurements (whose values span 1.0 eV), and the barrier for holes is 0.30 eV above the median of 3 series of measurements (whose values span 0.6 eV). This design may miss by another amount.", "this_stack": {"electron_barrier_ev": null, "hole_barrier_ev": null, "r2scan_gap_at_one_k_point_ev": 1.0}, "mean_of_all_stacks": {"electron_barrier_ev": null, "hole_barrier_ev": null, "percent_with_a_gap": 100.0}, "partly_crystallised": false, "strongest_bragg_peak_of_the_cations": 0.242, "mean_atom_of_the_channel_faces": {"bonds_to_insulator_anions": 2.0, "bonds_to_insulator_cations": 0.0, "bonds_along_the_face": 0.0, "share_with_under_four_bonds": 0.0}, "largest_force_left_ev_angstrom": 0.105, "quench_ps": 14.1, "structure_from_learned_potential": {"lattice_angstrom": [[10.99, 0.0, 0.0], [0.0, 10.99, 0.0], [0.0, 0.0, 32.524]], "sites_fractional": [["Si", 0.0135, 0.0424, 0.4297], ["Si", 0.2401, 0.2277, 0.4272], ["Si", 0.9797, 0.4863, 0.4216], ["Si", 0.2714, 0.7936, 0.4222], ["Si", 0.4826, 0.9901, 0.4318], ["Si", 0.7848, 0.2731, 0.4263], ["Si", 0.5251, 0.5145, 0.4187], ["Si", 0.729, 0.7178, 0.4283], ["Ge", 0.1308, 0.3741, 0.3841], ["Si", 0.3832, 0.1274, 0.384], ["Ge", 0.1153, 0.8888, 0.3838], ["Si", 0.3793, 0.6368, 0.3831], ["Ge", 0.6356, 0.3702, 0.3806], ["Si", 0.8827, 0.1357, 0.3811], ["Ge", 0.6257, 0.8759, 0.3883], ["Si", 0.8739, 0.6292, 0.3813], ["Si", 0.0052, 0.2543, 0.338], ["Ge", 0.2526, 0.0053, 0.3393], ["Si", 0.0005, 0.7538, 0.3398], ["Ge", 0.2542, 0.5053, 0.3403], ["Si", 0.502, 0.2498, 0.3394], ["Ge", 0.7524, 0.0018, 0.3414], ["Si", 0.5041, 0.7553, 0.3396], ["Ge", 0.7541, 0.5024, 0.3371], ["Si", 0.1236, 0.1264, 0.2957], ["Si", 0.3764, 0.3736, 0.2957], ["Si", 0.1236, 0.6264, 0.2957], ["Si", 0.3764, 0.8736, 0.2957], ["Si", 0.6236, 0.1264, 0.2957], ["Si", 0.8764, 0.3736, 0.2957], ["Si", 0.6236, 0.6264, 0.2957], ["Si", 0.8764, 0.8736, 0.2957], ["Si", 0.9986, 0.0014, 0.2544], ["Si", 0.2514, 0.2486, 0.2544], ["Si", 0.9986, 0.5014, 0.2544], ["Si", 0.2514, 0.7486, 0.2544], ["Si", 0.4986, 0.0014, 0.2544], ["Si", 0.7514, 0.2486, 0.2544], ["Si", 0.4986, 0.5014, 0.2544], ["Si", 0.7514, 0.7486, 0.2544], ["Ge", 0.1236, 0.3736, 0.2121], ["Si", 0.3764, 0.1264, 0.2121], ["Ge", 0.1236, 0.8736, 0.2121], ["Si", 0.3764, 0.6264, 0.2121], ["Ge", 0.6236, 0.3736, 0.2121], ["Si", 0.8764, 0.1264, 0.2121], ["Ge", 0.6236, 0.8736, 0.2121], ["Si", 0.8764, 0.6264, 0.2121], ["Si", 0.9986, 0.2486, 0.169], ["Ge", 0.2514, 0.0014, 0.169], ["Si", 0.9986, 0.7486, 0.169], ["Ge", 0.2514, 0.5014, 0.169], ["Si", 0.4986, 0.2486, 0.169], ["Ge", 0.7514, 0.0014, 0.169], ["Si", 0.4986, 0.7486, 0.169], ["Ge", 0.7514, 0.5014, 0.169], ["Si", 0.1236, 0.1264, 0.1267], ["Si", 0.3764, 0.3736, 0.1267], ["Si", 0.1236, 0.6264, 0.1267], ["Si", 0.3764, 0.8736, 0.1267], ["Si", 0.6236, 0.1264, 0.1267], ["Si", 0.8764, 0.3736, 0.1267], ["Si", 0.6236, 0.6264, 0.1267], ["Si", 0.8764, 0.8736, 0.1267], ["Si", 0.0047, 0.9979, 0.0854], ["Si", 0.2478, 0.2501, 0.0856], ["Si", 0.9999, 0.5019, 0.0846], ["Si", 0.254, 0.7479, 0.0833], ["Si", 0.4986, 0.0012, 0.0849], ["Si", 0.7531, 0.248, 0.0846], ["Si", 0.499, 0.5023, 0.0849], ["Si", 0.7496, 0.7528, 0.0875], ["Ge", 0.1194, 0.3699, 0.0416], ["Si", 0.3751, 0.1285, 0.0443], ["Ge", 0.13, 0.8741, 0.0407], ["Si", 0.3835, 0.63, 0.04], ["Ge", 0.6231, 0.3722, 0.0434], ["Si", 0.8881, 0.1282, 0.0441], ["Ge", 0.6167, 0.8643, 0.0437], ["Si", 0.8831, 0.6423, 0.0466], ["Si", 0.0277, 0.2209, 0.9973], ["Ge", 0.2478, 0.0143, 0.996], ["Si", 0.9881, 0.7706, 0.9988], ["Ge", 0.2684, 0.4818, 0.0006], ["Si", 0.4745, 0.2693, 0.0028], ["Ge", 0.7712, 0.9783, 0.0079], ["Si", 0.5281, 0.7264, 0.9946], ["Ge", 0.7418, 0.5276, 0.0083], ["O", 0.3055, 0.9687, 0.9467], ["O", 0.7016, 0.3251, 0.9188], ["O", 0.284, 0.528, 0.4918], ["O", 0.648, 0.5541, 0.7981], ["O", 0.5276, 0.0422, 0.4764], ["O", 0.3403, 0.7797, 0.7305], ["O", 0.8505, 0.4566, 0.7349], ["Zr", 0.9228, 0.4421, 0.5602], ["O", 0.4987, 0.931, 0.7975], ["O", 0.6642, 0.8577, 0.6517], ["O", 0.1937, 0.7542, 0.463], ["O", 0.9548, 0.3203, 0.8653], ["Ta", 0.3969, 0.7826, 0.5601], ["O", 0.0379, 0.9744, 0.919], ["O", 0.4561, 0.2426, 0.5467], ["O", 0.7584, 0.2078, 0.4695], ["Ta", 0.5874, 0.2723, 0.689], ["O", 0.0343, 0.5509, 0.4635], ["O", 0.6295, 0.6245, 0.9849], ["O", 0.1815, 0.945, 0.6728], ["O", 0.2251, 0.2182, 0.6504], ["Zr", 0.7097, 0.3996, 0.7667], ["Zr", 0.633, 0.3426, 0.5712], ["Zr", 0.7786, 0.8679, 0.5926], ["O", 0.4985, 0.7326, 0.844], ["O", 0.947, 0.272, 0.5416], ["Zr", 0.6339, 0.1484, 0.9185], ["O", 0.4785, 0.4295, 0.4552], ["Zr", 0.3212, 0.8887, 0.7896], ["O", 0.192, 0.6932, 0.6335], ["Ta", 0.9166, 0.8937, 0.7933], ["O", 0.6749, 0.4178, 0.6777], ["O", 0.9055, 0.2659, 0.6703], ["O", 0.2932, 0.2673, 0.4716], ["O", 0.3717, 0.5084, 0.7923], ["O", 0.2728, 0.4392, 0.6359], ["O", 0.2711, 0.7173, 0.8048], ["Zr", 0.8758, 0.1705, 0.8339], ["Zr", 0.8524, 0.4351, 0.6637], ["Zr", 0.258, 0.6187, 0.7515], ["O", 0.4247, 0.2253, 0.701], ["Ta", 0.1542, 0.6226, 0.4978], ["Zr", 0.12, 0.1723, 0.7808], ["Zr", 0.6741, 0.632, 0.5158], ["O", 0.0709, 0.1085, 0.8376], ["O", 0.657, 0.7778, 0.7361], ["O", 0.9599, 0.5378, 0.6175], ["O", 0.8998, 0.7825, 0.7481], ["Ta", 0.5266, 0.9904, 0.6376], ["O", 0.5251, 0.3234, 0.6245], ["Zr", 0.8748, 0.6629, 0.8672], ["Zr", 0.8613, 0.9489, 0.9159], ["O", 0.7258, 0.0202, 0.957], ["Zr", 0.0661, 0.4265, 0.8275], ["O", 0.0637, 0.1216, 0.7193], ["O", 0.2111, 0.313, 0.809], ["O", 0.0344, 0.4854, 0.688], ["O", 0.8869, 0.8747, 0.9839], ["O", 0.9735, 0.2818, 0.7875], ["Zr", 0.8787, 0.3931, 0.9205], ["Zr", 0.372, 0.339, 0.7648], ["Ta", 0.7742, 0.8089, 0.6955], ["O", 0.7651, 0.5223, 0.8818], ["O", 0.8519, 0.6446, 0.689], ["O", 0.3749, 0.8882, 0.4395], ["O", 0.0815, 0.8776, 0.8], ["O", 0.8277, 0.9703, 0.7012], ["Zr", 0.5183, 0.0685, 0.5381], ["O", 0.1921, 0.5278, 0.8633], ["Zr", 0.105, 0.9419, 0.8646], ["O", 0.7008, 0.0834, 0.8153], ["O", 0.2876, 0.3914, 0.5613], ["O", 0.7922, 0.4908, 0.5251], ["Zr", 0.6221, 0.7327, 0.7982], ["O", 0.3801, 0.3707, 0.986], ["Zr", 0.1838, 0.3805, 0.6854], ["O", 0.5331, 0.0008, 0.8844], ["O", 0.9072, 0.9502, 0.8505], ["Zr", 0.2609, 0.0965, 0.6979], ["Zr", 0.631, 0.4049, 0.8666], ["Zr", 0.8553, 0.133, 0.518], ["O", 0.4139, 0.8434, 0.619], ["O", 0.8415, 0.491, 0.9692], ["O", 0.9033, 0.0566, 0.7764], ["O", 0.2916, 0.9378, 0.852], ["O", 0.2246, 0.2644, 0.7335], ["O", 0.5304, 0.189, 0.9663], ["Zr", 0.0175, 0.6754, 0.6545], ["Zr", 0.3543, 0.2798, 0.6069], ["O", 0.6087, 0.9588, 0.5826], ["O", 0.4136, 0.9758, 0.6834], ["O", 0.7468, 0.718, 0.5636], ["O", 0.3112, 0.4758, 0.716], ["O", 0.2401, 0.7216, 0.5443], ["O", 0.3838, 0.9467, 0.5421], ["Zr", 0.8847, 0.1375, 0.7131], ["O", 0.9908, 0.5382, 0.9001], ["O", 0.5179, 0.7341, 0.5245], ["O", 0.8037, 0.1195, 0.891], ["O", 0.7859, 0.7779, 0.8186], ["O", 0.1345, 0.127, 0.4362], ["O", 0.9391, 0.5715, 0.812], ["O", 0.8532, 0.9896, 0.5578], ["O", 0.9025, 0.8131, 0.6386], ["O", 0.0582, 0.713, 0.96], ["O", 0.9484, 0.0352, 0.474], ["Zr", 0.2444, 0.5591, 0.5889], ["O", 0.488, 0.7931, 0.9529], ["O", 0.6236, 0.6107, 0.4416], ["O", 0.4517, 0.1936, 0.7948], ["O", 0.7854, 0.3903, 0.6025], ["O", 0.4755, 0.4828, 0.8753], ["O", 0.1368, 0.1294, 0.9854], ["O", 0.4055, 0.6239, 0.5894], ["O", 0.8044, 0.784, 0.905], ["Ta", 0.5417, 0.0838, 0.8272], ["O", 0.7714, 0.7393, 0.4755], ["Zr", 0.2966, 0.8187, 0.6701], ["O", 0.5541, 0.2239, 0.8675], ["Zr", 0.4016, 0.8764, 0.9061], ["Ta", 0.1388, 0.6334, 0.9123], ["O", 0.544, 0.3762, 0.7423], ["O", 0.2566, 0.0359, 0.7604], ["O", 0.9624, 0.2705, 0.9569], ["Zr", 0.9651, 0.5949, 0.7472], ["O", 0.4279, 0.0989, 0.6077], ["O", 0.051, 0.7533, 0.8762], ["O", 0.7383, 0.3198, 0.8207], ["O", 0.8793, 0.3861, 0.4367], ["O", 0.1087, 0.6903, 0.7133], ["O", 0.1164, 0.5118, 0.7699], ["O", 0.2923, 0.7196, 0.8982], ["O", 0.2155, 0.5303, 0.952], ["O", 0.5552, 0.467, 0.5348], ["Zr", 0.3938, 0.38, 0.5061], ["O", 0.0807, 0.5511, 0.5474], ["Zr", 0.3656, 0.5993, 0.8484], ["O", 0.6843, 0.1809, 0.5479], ["O", 0.7187, 0.2287, 0.7293], ["O", 0.6244, 0.1178, 0.6614]]}, "structure_after_r2scan": {"lattice_angstrom": [[10.99, 0.0, 0.0], [0.0, 10.99, 0.0], [0.0, 0.0, 32.524]], "sites_fractional": [["Si", 0.0126, 0.0397, 0.4264], ["Si", 0.2399, 0.2208, 0.424], ["Si", 0.9717, 0.4799, 0.4186], ["Si", 0.2691, 0.782, 0.4201], ["Si", 0.4771, 0.982, 0.4276], ["Si", 0.7778, 0.2671, 0.4226], ["Si", 0.5203, 0.5142, 0.418], ["Si", 0.7301, 0.7179, 0.4248], ["Ge", 0.1295, 0.3718, 0.384], ["Si", 0.3803, 0.122, 0.3817], ["Ge", 0.1125, 0.8818, 0.384], ["Si", 0.377, 0.6324, 0.3814], ["Ge", 0.626, 0.3664, 0.3805], ["Si", 0.8816, 0.1334, 0.3792], ["Ge", 0.6257, 0.8745, 0.3867], ["Si", 0.8725, 0.6265, 0.3794], ["Si", 0.0047, 0.2535, 0.3372], ["Ge", 0.2487, 0.0005, 0.3385], ["Si", 0.999, 0.7514, 0.3386], ["Ge", 0.252, 0.5024, 0.3392], ["Si", 0.4984, 0.2464, 0.338], ["Ge", 0.7517, 0.0007, 0.3399], ["Si", 0.5029, 0.7532, 0.3388], ["Ge", 0.7491, 0.4984, 0.3368], ["Si", 0.1236, 0.1264, 0.2957], ["Si", 0.3764, 0.3736, 0.2957], ["Si", 0.1236, 0.6264, 0.2957], ["Si", 0.3764, 0.8736, 0.2957], ["Si", 0.6236, 0.1264, 0.2957], ["Si", 0.8764, 0.3736, 0.2957], ["Si", 0.6236, 0.6264, 0.2957], ["Si", 0.8764, 0.8736, 0.2957], ["Si", 0.9986, 0.0014, 0.2544], ["Si", 0.2514, 0.2486, 0.2544], ["Si", 0.9986, 0.5014, 0.2544], ["Si", 0.2514, 0.7486, 0.2544], ["Si", 0.4986, 0.0014, 0.2544], ["Si", 0.7514, 0.2486, 0.2544], ["Si", 0.4986, 0.5014, 0.2544], ["Si", 0.7514, 0.7486, 0.2544], ["Ge", 0.1236, 0.3736, 0.2121], ["Si", 0.3764, 0.1264, 0.2121], ["Ge", 0.1236, 0.8736, 0.2121], ["Si", 0.3764, 0.6264, 0.2121], ["Ge", 0.6236, 0.3736, 0.2121], ["Si", 0.8764, 0.1264, 0.2121], ["Ge", 0.6236, 0.8736, 0.2121], ["Si", 0.8764, 0.6264, 0.2121], ["Si", 0.9986, 0.2486, 0.169], ["Ge", 0.2514, 0.0014, 0.169], ["Si", 0.9986, 0.7486, 0.169], ["Ge", 0.2514, 0.5014, 0.169], ["Si", 0.4986, 0.2486, 0.169], ["Ge", 0.7514, 0.0014, 0.169], ["Si", 0.4986, 0.7486, 0.169], ["Ge", 0.7514, 0.5014, 0.169], ["Si", 0.1236, 0.1264, 0.1267], ["Si", 0.3764, 0.3736, 0.1267], ["Si", 0.1236, 0.6264, 0.1267], ["Si", 0.3764, 0.8736, 0.1267], ["Si", 0.6236, 0.1264, 0.1267], ["Si", 0.8764, 0.3736, 0.1267], ["Si", 0.6236, 0.6264, 0.1267], ["Si", 0.8764, 0.8736, 0.1267], ["Si", 0.002, 0.999, 0.0849], ["Si", 0.2464, 0.2497, 0.0853], ["Si", 0.9988, 0.5014, 0.0843], ["Si", 0.2518, 0.7482, 0.0834], ["Si", 0.4975, 0.0012, 0.0848], ["Si", 0.7516, 0.2488, 0.0842], ["Si", 0.4986, 0.501, 0.0846], ["Si", 0.7494, 0.7518, 0.0867], ["Ge", 0.1153, 0.3679, 0.0407], ["Si", 0.3723, 0.1265, 0.0437], ["Ge", 0.1233, 0.8706, 0.0402], ["Si", 0.3783, 0.6272, 0.0401], ["Ge", 0.6199, 0.3696, 0.0418], ["Si", 0.8832, 0.1277, 0.0424], ["Ge", 0.6135, 0.864, 0.0429], ["Si", 0.8782, 0.636, 0.0447], ["Si", 0.0213, 0.2211, 0.9958], ["Ge", 0.2363, 0.0161, 0.9977], ["Si", 0.9812, 0.7662, 0.998], ["Ge", 0.2671, 0.4764, 0.0009], ["Si", 0.4707, 0.2659, 0.0015], ["Ge", 0.7667, 0.9768, 0.0073], ["Si", 0.5197, 0.7251, 0.9953], ["Ge", 0.7326, 0.5268, 0.0063], ["O", 0.2842, 0.9634, 0.9472], ["O", 0.6989, 0.3035, 0.913], ["O", 0.2638, 0.5001, 0.4876], ["O", 0.6213, 0.5545, 0.7789], ["O", 0.5204, 0.0297, 0.4731], ["O", 0.3256, 0.744, 0.7276], ["O", 0.8271, 0.4375, 0.731], ["Zr", 0.9084, 0.4259, 0.5572], ["O", 0.4722, 0.9339, 0.7931], ["O", 0.6499, 0.8461, 0.6455], ["O", 0.1985, 0.7346, 0.4614], ["O", 0.9243, 0.3145, 0.8549], ["Ta", 0.3861, 0.7534, 0.5567], ["O", 0.0175, 0.9648, 0.9163], ["O", 0.437, 0.2197, 0.5452], ["O", 0.7474, 0.2, 0.4654], ["Ta", 0.5568, 0.2472, 0.6856], ["O", 0.02, 0.5465, 0.4608], ["O", 0.6203, 0.6243, 0.9832], ["O", 0.168, 0.9088, 0.6704], ["O", 0.2018, 0.1787, 0.6488], ["Zr", 0.6731, 0.3909, 0.7574], ["Zr", 0.6107, 0.3098, 0.5747], ["Zr", 0.7643, 0.8557, 0.5881], ["O", 0.4436, 0.7258, 0.8196], ["O", 0.9322, 0.2561, 0.5378], ["Zr", 0.6178, 0.1332, 0.9157], ["O", 0.4832, 0.4454, 0.4595], ["Zr", 0.3001, 0.8553, 0.7906], ["O", 0.1767, 0.6669, 0.6329], ["Ta", 0.8925, 0.8635, 0.7925], ["O", 0.6563, 0.3898, 0.6736], ["O", 0.927, 0.2634, 0.6748], ["O", 0.3062, 0.2557, 0.4669], ["O", 0.3365, 0.4813, 0.7874], ["O", 0.2129, 0.3987, 0.6303], ["O", 0.2222, 0.6882, 0.8], ["Zr", 0.8374, 0.164, 0.8269], ["Zr", 0.8344, 0.4212, 0.6612], ["Zr", 0.2265, 0.5907, 0.7462], ["O", 0.4, 0.1873, 0.7024], ["Ta", 0.1441, 0.6056, 0.4954], ["Zr", 0.0977, 0.1346, 0.7798], ["Zr", 0.6712, 0.6197, 0.51], ["O", 0.0191, 0.0859, 0.8345], ["O", 0.6306, 0.7818, 0.7258], ["O", 0.9373, 0.5239, 0.6145], ["O", 0.8702, 0.765, 0.7445], ["Ta", 0.5072, 0.9663, 0.6329], ["O", 0.4842, 0.2997, 0.6258], ["Zr", 0.8554, 0.6593, 0.8658], ["Zr", 0.8427, 0.9298, 0.9153], ["O", 0.7173, 0.0159, 0.9558], ["Zr", 0.0503, 0.4262, 0.8269], ["O", 0.0431, 0.0696, 0.7202], ["O", 0.1641, 0.2891, 0.806], ["O", 0.0093, 0.4816, 0.6847], ["O", 0.8799, 0.8701, 0.9826], ["O", 0.9284, 0.2218, 0.7718], ["Zr", 0.8679, 0.3854, 0.9175], ["Zr", 0.3374, 0.3154, 0.7576], ["Ta", 0.7627, 0.8042, 0.6894], ["O", 0.7513, 0.5113, 0.8759], ["O", 0.8284, 0.6296, 0.685], ["O", 0.3703, 0.8801, 0.4358], ["O", 0.0626, 0.8734, 0.7959], ["O", 0.812, 0.964, 0.696], ["Zr", 0.4999, 0.0478, 0.5341], ["O", 0.1798, 0.508, 0.8627], ["Zr", 0.08, 0.9222, 0.8622], ["O", 0.662, 0.0907, 0.8113], ["O", 0.2794, 0.3738, 0.5586], ["O", 0.7956, 0.4888, 0.5185], ["Zr", 0.5954, 0.7295, 0.784], ["O", 0.3779, 0.3678, 0.9835], ["Zr", 0.1291, 0.3394, 0.6811], ["O", 0.5041, 0.9912, 0.8829], ["O", 0.8893, 0.8878, 0.8516], ["Zr", 0.2386, 0.0615, 0.6973], ["Zr", 0.6167, 0.3902, 0.8639], ["Zr", 0.8404, 0.1195, 0.5132], ["O", 0.4026, 0.8162, 0.6148], ["O", 0.8163, 0.4829, 0.9632], ["O", 0.8454, 0.0141, 0.7759], ["O", 0.2674, 0.918, 0.8507], ["O", 0.1881, 0.232, 0.7298], ["O", 0.524, 0.1856, 0.9641], ["Zr", 0.0002, 0.658, 0.6527], ["Zr", 0.322, 0.2481, 0.6036], ["O", 0.592, 0.9389, 0.5777], ["O", 0.3984, 0.9474, 0.6793], ["O", 0.7337, 0.7061, 0.5589], ["O", 0.2635, 0.4422, 0.7102], ["O", 0.2257, 0.6984, 0.543], ["O", 0.3736, 0.9151, 0.537], ["Zr", 0.8725, 0.128, 0.7172], ["O", 0.9797, 0.5259, 0.896], ["O", 0.5027, 0.6984, 0.5205], ["O", 0.78, 0.0856, 0.8829], ["O", 0.747, 0.7572, 0.8152], ["O", 0.1329, 0.1235, 0.4353], ["O", 0.9249, 0.5777, 0.8097], ["O", 0.8396, 0.974, 0.5525], ["O", 0.8847, 0.7985, 0.6358], ["O", 0.0484, 0.7064, 0.9582], ["O", 0.9435, 0.0282, 0.4703], ["Zr", 0.2237, 0.5342, 0.5875], ["O", 0.4724, 0.7905, 0.9535], ["O", 0.6257, 0.6099, 0.4363], ["O", 0.4124, 0.1901, 0.7957], ["O", 0.7719, 0.3656, 0.5997], ["O", 0.4728, 0.4913, 0.8667], ["O", 0.1298, 0.1299, 0.9827], ["O", 0.3871, 0.5959, 0.5879], ["O", 0.7864, 0.7607, 0.9094], ["Ta", 0.5057, 0.0769, 0.8255], ["O", 0.7659, 0.7381, 0.4729], ["Zr", 0.2895, 0.789, 0.6672], ["O", 0.5304, 0.2174, 0.8674], ["Zr", 0.3769, 0.8693, 0.9086], ["Ta", 0.1286, 0.6198, 0.9122], ["O", 0.5062, 0.3602, 0.7342], ["O", 0.2428, 0.0105, 0.7605], ["O", 0.9603, 0.2716, 0.9541], ["Zr", 0.9362, 0.5799, 0.7443], ["O", 0.4047, 0.0714, 0.6026], ["O", 0.0456, 0.7369, 0.8754], ["O", 0.7061, 0.3217, 0.8132], ["O", 0.8709, 0.3804, 0.4334], ["O", 0.0801, 0.6745, 0.7132], ["O", 0.082, 0.4834, 0.7663], ["O", 0.2831, 0.7025, 0.8957], ["O", 0.2056, 0.5202, 0.9521], ["O", 0.5557, 0.4346, 0.5375], ["Zr", 0.3912, 0.3687, 0.5051], ["O", 0.0702, 0.5269, 0.545], ["Zr", 0.341, 0.5834, 0.841], ["O", 0.6661, 0.1596, 0.5449], ["O", 0.6896, 0.2084, 0.7236], ["O", 0.5989, 0.1002, 0.6548]]}, "definitions": "The barrier for holes is the channel's valence edge less the insulator's, and that for electrons is the insulator's conduction edge less the channel's. By our own rule, the glass's valence edge passes over one filled level for every 20 anions, which in oxides usually puts it 0.2 to 0.7 eV under the highest, and with nitrogen can put it further. Its conduction edge passes over up to as many empty levels that are spread over fewer than ten atoms.", "notes_on_the_results": {"why_null": "On silicon, melts by this potential put the conduction edges of Al₂O₃, AlN and ZrO₂ 0.9 to 1.7 eV below those from internal photoemission. Si₃Ge wasn't compared, but its faces are mostly silicon, so its barriers are left null too where the cations are mostly Al or mostly Zr."}, "run_times": ["r²SCAN and HSE06 on the channel's crystal in our DFT code (8 atoms): 120 s on 16 vCPUs (Intel Xeon).", "melt, quench and vibrations of the glass with PET-MAD, 6 runs (93 atoms): 1,764 to 1,951 s each on 4 vCPUs (AMD EPYC).", "r²SCAN relaxation of the glass in our DFT code, 6 runs (93 atoms): 109 to 373 s each on 16 vCPUs (AMD EPYC, Intel Xeon).", "levels of the glass in our DFT code, once with HSE06 and twice with dielectric-dependent PBE0, 6 runs (93 atoms): 173 to 375 s each on 16 vCPUs (AMD EPYC).", "melt and quench of the insulator on the channel with PET-MAD, 10 runs (228 atoms): 988 to 1,588 s each on 16 vCPUs (AMD EPYC, Intel Xeon).", "r²SCAN relaxation of the stack in our DFT code, 10 runs (228 atoms): 151 to 380 s each on 16 vCPUs (AMD EPYC, Intel Xeon)."]}